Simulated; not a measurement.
{"formula": "YScCu2Ga2", "space_group": "P-3m1", "property": "Bader charges", "method": {"name": "r²SCAN, with Bader's analysis of the density", "program": "our DFT code", "known_error": "In our tests on over 100 crystals, our DFT code's and VASP's mean charges of an element differed by 0.01 e in the median, and by about 0.3 e at most, in perchlorates, where our DFT code's match a calculation with all the electrons."}, "notes": ["A Bader charge is not an oxidation state: in a salt it's usually smaller, and in an alloy it also counts how the atoms share the space.", "Our own script averages the atoms' charges, and gives any maximum of the density on a bond between two like atoms of a non-metal or metalloid to those atoms.", "Electrons between the atoms, as in an electride, count as an atom's unless the density has a maximum there."], "values": {"mean_charges_e": {"Y": 1.72, "Sc": 1.54, "Cu": -0.85, "Ga": -0.78}, "mean_basin_volumes_Å3": {"Y": 16.4, "Sc": 10.9, "Cu": 18.6, "Ga": 21.0}}, "structure": {"cell": {"a": 4.259, "c": 6.784}, "sites": [["Y", "1a", 0, 0, 0], ["Sc", "1b", 0, 0, 0.5], ["Cu", "2d", "1/3", "2/3", 0.2935], ["Ga", "2d", "1/3", "2/3", 0.7154]], "relaxed_in": "r²SCAN", "starting_structure": "a calculated one from the Alexandria database"}, "ground_state": {"method": "r²SCAN", "program": "our DFT code", "energy_above_hull_meV_per_atom": 0, "magnetic_order": "none"}, "run_times": {"this_property": ["Our DFT code, r²SCAN single point with Bader charges (6 atoms, 972 k-points): 16 s on 4 vCPUs (AMD EPYC)."]}}